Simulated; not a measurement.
{"formula": "Na3Ca3AlP4", "space_group": "P6_3mc", "property": "infrared spectrum", "method": {"name": "r²SCAN, from the harmonic vibrations at Γ and the Born charges", "program": "dft", "known_error": "In our tests of r²SCAN on 200 measured infrared and Raman lines of 41 crystals, half of the frequencies were within 1.6% and nine in ten within 7%, soft ones worst, but no intensity was compared with a measurement."}, "notes": ["By symmetry, the optical modes are 11E2, seen in Raman spectra alone; 7A1 + 10E1, seen in both Raman and infrared spectra; and 3A2 + 8B1 + 3B2, seen in neither.", "Only a few kinds of bond are examined in naming a mode's motion, so it may also stretch others.", "The lines are at their harmonic, transverse frequencies. Stability away from Γ wasn't calculated. Intensities are areas, averaged over directions and for a mole of the formula as it's written. A relative one has the largest as 100, and is null where symmetry forbids the line. Brackets give the direction of the field that is absorbed. Only the main shares of the kinetic energy are given.", "The remaining notes are on the crystal's structure and ground state.", "The gap in r²SCAN is typically 20 to 30% too narrow, by our tests."], "caution": "Some of these results are doubtful; see the notes after them.", "structure": {"cell": {"a": 9.158, "c": 7.025}, "sites": [["Na", "6c", 0.1357, 0.8643, 0], ["Ca", "6c", 0.474, 0.526, 0.3301], ["Al", "2b", "1/3", "2/3", 0.7096], ["P", "2b", "1/3", "2/3", 0.0546], ["P", "6c", 0.1919, 0.8081, 0.603]], "relaxed_in": "r²SCAN", "starting_structure": "a measured one from the Crystallography Open Database"}, "values": {"infrared_active_lines": 17, "strongest_line_cm-1": 168, "its_intensity_km_per_mol": 826, "total_intensity_km_per_mol": 4936, "highest_polar_longitudinal_frequency_cm-1": 435, "lines": [{"frequency_cm-1": 91, "symmetry": "E2", "relative_intensity": null, "raman_active": true, "kinetic_energy": "Ca 50%, Na 27%, P 22%"}, {"frequency_cm-1": 93, "symmetry": "E1 (⊥ c)", "relative_intensity": 4, "raman_active": true, "kinetic_energy": "Na 83%"}, {"frequency_cm-1": 98, "symmetry": "E2", "relative_intensity": null, "raman_active": true, "kinetic_energy": "Na 69%, Ca 23%"}, {"frequency_cm-1": 116, "symmetry": "E2", "relative_intensity": null, "raman_active": true, "kinetic_energy": "Ca 48%, Na 45%"}, {"frequency_cm-1": 118, "symmetry": "A2", "relative_intensity": null, "raman_active": false, "kinetic_energy": "Ca 72%, P 27%"}, {"frequency_cm-1": 120, "symmetry": "B1", "relative_intensity": null, "raman_active": false, "kinetic_energy": "Na 71%, Ca 18%"}, {"frequency_cm-1": 120, "symmetry": "E1 (⊥ c)", "relative_intensity": 2, "raman_active": true, "kinetic_energy": "Na 62%, Ca 19%, P 17%"}, {"frequency_cm-1": 127, "symmetry": "A1 (∥ c)", "relative_intensity": 7, "raman_active": true, "kinetic_energy": "Na 80%"}, {"frequency_cm-1": 131, "symmetry": "B2", "relative_intensity": null, "raman_active": false, "kinetic_energy": "Ca 86%"}, {"frequency_cm-1": 135, "symmetry": "E2", "relative_intensity": null, "raman_active": true, "kinetic_energy": "Ca 53%, P 30%"}, {"frequency_cm-1": 147, "symmetry": "B1", "relative_intensity": null, "raman_active": false, "kinetic_energy": "P 37%, Na 30%, Al 26%"}, {"frequency_cm-1": 151, "symmetry": "E2", "relative_intensity": null, "raman_active": true, "kinetic_energy": "Ca 39%, Na 37%, P 19%"}, {"frequency_cm-1": 152, "symmetry": "B1", "relative_intensity": null, "raman_active": false, "kinetic_energy": "Na 71%, P 17%"}, {"frequency_cm-1": 154, "symmetry": "A2", "relative_intensity": null, "raman_active": false, "kinetic_energy": "P 40%, Na 38%, Ca 22%"}, {"frequency_cm-1": 159, "symmetry": "A1 (∥ c)", "relative_intensity": 3, "raman_active": true, "kinetic_energy": "Na 72%, Ca 27%"}, {"frequency_cm-1": 161, "symmetry": "B2", "relative_intensity": null, "raman_active": false, "kinetic_energy": "P 74%, Na 24%", "motion": "turns AlP₄ groups"}, {"frequency_cm-1": 168, "symmetry": "A1 (∥ c)", "relative_intensity": 28, "raman_active": true, "kinetic_energy": "Ca 80%"}, {"frequency_cm-1": 168, "symmetry": "E1 (⊥ c)", "relative_intensity": 100, "raman_active": true, "kinetic_energy": "P 72%, Ca 26%"}, {"frequency_cm-1": 171, "symmetry": "E2", "relative_intensity": null, "raman_active": true, "kinetic_energy": "P 68%"}, {"frequency_cm-1": 175, "symmetry": "E1 (⊥ c)", "relative_intensity": 4, "raman_active": true, "kinetic_energy": "Ca 39%, Na 39%, P 20%"}, {"frequency_cm-1": 185, "symmetry": "E2", "relative_intensity": null, "raman_active": true, "kinetic_energy": "Ca 46%, P 34%, Na 19%"}, {"frequency_cm-1": 195, "symmetry": "E1 (⊥ c)", "relative_intensity": 48, "raman_active": true, "kinetic_energy": "Ca 41%, P 37%"}, {"frequency_cm-1": 200, "symmetry": "E1 (⊥ c)", "relative_intensity": 0, "raman_active": true, "kinetic_energy": "Ca 84%"}, {"frequency_cm-1": 203, "symmetry": "A1 (∥ c)", "relative_intensity": 98, "raman_active": true, "kinetic_energy": "Ca 46%, P 27%, Na 23%"}, {"frequency_cm-1": 214, "symmetry": "E1 (⊥ c)", "relative_intensity": 46, "raman_active": true, "kinetic_energy": "P 61%, Ca 19%"}, {"frequency_cm-1": 215, "symmetry": "E2", "relative_intensity": null, "raman_active": true, "kinetic_energy": "P 66%, Ca 18%, Na 16%"}, {"frequency_cm-1": 225, "symmetry": "B1", "relative_intensity": null, "raman_active": false, "kinetic_energy": "Ca 71%, Na 18%"}, {"frequency_cm-1": 233, "symmetry": "E1 (⊥ c)", "relative_intensity": 56, "raman_active": true, "kinetic_energy": "P 86%", "motion": "bends AlP₄ groups"}, {"frequency_cm-1": 237, "symmetry": "A1 (∥ c)", "relative_intensity": 24, "raman_active": true, "kinetic_energy": "P 75%, Al 24%", "motion": "bends AlP₄ groups"}, {"frequency_cm-1": 244, "symmetry": "B1", "relative_intensity": null, "raman_active": false, "kinetic_energy": "P 55%, Ca 37%"}, {"frequency_cm-1": 247, "symmetry": "E2", "relative_intensity": null, "raman_active": true, "kinetic_energy": "Na 53%, P 40%"}, {"frequency_cm-1": 252, "symmetry": "A2", "relative_intensity": null, "raman_active": false, "kinetic_energy": "Na 61%, P 33%"}, {"frequency_cm-1": 255, "symmetry": "B2", "relative_intensity": null, "raman_active": false, "kinetic_energy": "Na 62%, P 26%"}, {"frequency_cm-1": 267, "symmetry": "B1", "relative_intensity": null, "raman_active": false, "kinetic_energy": "Ca 49%, P 37%"}, {"frequency_cm-1": 269, "symmetry": "E1 (⊥ c)", "relative_intensity": 41, "raman_active": true, "kinetic_energy": "Na 51%, P 26%, Ca 20%"}, {"frequency_cm-1": 272, "symmetry": "E2", "relative_intensity": null, "raman_active": true, "kinetic_energy": "P 70%, Na 17%", "motion": "bends AlP₄ groups"}, {"frequency_cm-1": 324, "symmetry": "A1 (∥ c)", "relative_intensity": 23, "raman_active": true, "kinetic_energy": "P 86%", "motion": "stretches Al–P"}, {"frequency_cm-1": 330, "symmetry": "B1", "relative_intensity": null, "raman_active": false, "kinetic_energy": "P 86%", "motion": "stretches Al–P"}, {"frequency_cm-1": 366, "symmetry": "A1 (∥ c)", "relative_intensity": 44, "raman_active": true, "kinetic_energy": "P 59%, Al 40%", "motion": "stretches Al–P antisymmetrically"}, {"frequency_cm-1": 367, "symmetry": "B1", "relative_intensity": null, "raman_active": false, "kinetic_energy": "P 50%, Al 44%", "motion": "stretches Al–P antisymmetrically"}, {"frequency_cm-1": 402, "symmetry": "E2", "relative_intensity": null, "raman_active": true, "kinetic_energy": "Al 63%, P 36%", "motion": "stretches Al–P antisymmetrically"}, {"frequency_cm-1": 421, "symmetry": "E1 (⊥ c)", "relative_intensity": 69, "raman_active": true, "kinetic_energy": "Al 61%, P 34%", "motion": "stretches Al–P antisymmetrically"}]}, "ground_state": {"method": "r²SCAN", "program": "dft", "energy_above_hull_meV_per_atom": 0, "magnetic_order": "none"}, "notes_on_the_results": {"notes": ["The second strongest line, at 203 cm⁻¹, is 98% as strong as the strongest, so a small error could make them change places.", "The Born charges, as means over directions and each element's atoms, are 1.08 for Na, 2.11 for Ca, 1.69 for Al and −2.81 for P. A line's dipole needn't follow from the mean Born charges, since their principal values run from 1.14 to 3.05 for Ca and from −3.94 to −2.43 for P."]}, "run_times": {"this_property": ["r²SCAN DFPT Γ-point phonons, permittivity and Born charges with their ground state (22 atoms, 36 k-points, further k-points of its own for the field's response): 7 s on one H100 GPU."]}}